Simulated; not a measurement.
{"formula": "Ba2PtZn3Ga4", "space_group": "P-4m2", "property": "relaxed structure and formation energy", "method": {"name": "r²SCAN", "program": "dft", "known_error": "On alloys and other crystals with few anions or none in our tests, it missed measured formation enthalpies by 0.05 eV per atom and volumes by 1.5% on average. Its competing phases and elements may have used any of our builds. Put on one zero, their energies agreed within 0.13 meV per atom in nine of ten, but about one magnetic run in fifty ended in another state."}, "notes": ["A learned potential took the relaxation's first steps, and DFT finished it. No distortion of lower symmetry was looked for, except any that an order of spins or orbitals brings, so the crystal may be unstable against one.", "The values with spin–orbit coupling rest on a further run, with no atom moved. All the others leave it out.", "The hull is built from a list of measured and predicted phases of these elements, in the same method. Most of those were relaxed by a learned potential and then loosely by DFT, which in a few left the potential's cell as it was.", "In our tests the cohesive energies of 22 transition metals missed by 0.4 eV per atom on average, and a compound carries its elements' errors in proportion.", "The states at the Fermi level are averaged over about 0.1 eV.", "A label such as Zn1 counts that element's sites, in the structure's order.", "The formation energy is relative to bcc Ba, fcc Pt, hcp Zn and α-Ga.", "Our list of phases has no other structure of this formula, so none was compared."], "structure": {"cell": {"a": 4.511, "c": 10.706}, "sites": [["Ba", "2g", 0, 0.5, 0.2463], ["Pt", "1a", 0, 0, 0], ["Zn", "1b", 0.5, 0.5, 0], ["Zn", "2g", 0, 0.5, 0.6292], ["Ga", "1c", 0.5, 0.5, 0.5], ["Ga", "1d", 0, 0, 0.5], ["Ga", "2g", 0, 0.5, 0.8863]], "relaxed_in": "r²SCAN", "before_relaxation": {"source": "a calculated one from the Alexandria database", "space_group": "P-4m2", "cell": {"a": 4.608, "c": 10.577}, "sites": [["Ba", "2g", 0, 0.5, 0.247], ["Pt", "1a", 0, 0, 0], ["Zn", "1b", 0.5, 0.5, 0], ["Zn", "2g", 0, 0.5, 0.629], ["Ga", "1c", 0.5, 0.5, 0.5], ["Ga", "1d", 0, 0, 0.5], ["Ga", "2g", 0, 0.5, 0.886]]}}, "values": {"formation_energy_eV_per_atom": -0.479, "energy_above_hull_meV_per_atom": 59, "cohesive_energy_eV_per_atom": 3.03, "band_gap_eV": 0.0, "states_at_fermi_level_per_eV_per_atom": 0.41, "unenhanced_sommerfeld_coefficient_mJ_per_K2_per_mol_of_atoms": 0.96, "density_g_per_cm3": 7.2, "volume_Å3_per_atom": 21.79, "magnetic_order": "none", "formation_energy_with_spin_orbit_eV_per_atom": -0.474, "band_gap_with_spin_orbit_eV": 0.0, "states_at_fermi_level_with_spin_orbit_per_eV_per_atom": 0.41, "dimensions_of_bonding": 3, "is_polar": false, "nearest_neighbours_Å": {"Pt–Ga": 2.56, "Zn–Ga": 2.56, "Ba–Zn": 3.46}, "neighbours": {"Ba": "6 Zn (4 at 3.46 and 2 at 3.47 Å), 2 Pt at 3.47 Å and 8 Ga (4 at 3.49 and 4 at 3.53 Å)", "Pt": "4 Ga at 2.56 Å, 4 Zn at 3.19 Å and 4 Ba at 3.47 Å", "Zn1": "4 Ga at 2.56 Å, 4 Pt at 3.19 Å and 4 Ba at 3.47 Å", "Zn2": "5 Ga (4 at 2.65 and 1 at 2.75 Å) and 4 Ba at 3.46 Å", "Ga1 and Ga2": "4 Zn at 2.65 Å, 4 Ga at 3.19 Å and 4 Ba at 3.53 Å [distorted cuboctahedron]", "Ga3": "2 Pt at 2.56 Å, 3 Zn (2 at 2.56 and 1 at 2.75 Å) and 4 Ba at 3.49 Å"}, "lowest_mixture_of_other_formulas": [{"formula": "BaGa4", "space_group": "I4/mmm", "share_of_atoms": 0.365, "formation_energy_eV_per_atom": -0.509, "structure_is_from": "the Materials Project"}, {"formula": "BaZn13", "space_group": "Fm-3c", "share_of_atoms": 0.323, "formation_energy_eV_per_atom": -0.216, "structure_is_from": "the Materials Project"}, {"formula": "BaPtGa", "space_group": "P2_13", "share_of_atoms": 0.3, "formation_energy_eV_per_atom": -0.92, "structure_is_from": "OQMD"}, {"formula": "BaGa2", "space_group": "P6/mmm", "share_of_atoms": 0.011, "formation_energy_eV_per_atom": -0.577, "structure_is_from": "the Materials Project"}], "energy_above_that_mixture_meV_per_atom": 59}, "notes_on_the_results": {"notes": ["No lower state came from starting with parallel spins."]}, "run_times": {"relaxation_and_ground_state": ["The learned potential PET-MAD, first guess at the structure, which DFT may not use (10 atoms): 16 s on 4 vCPUs (AMD EPYC).", "r²SCAN single point, 5 runs (10 atoms): from 15 s (144 k-points, light settings) to 30 s (75 k-points, spin-polarised) on 4 vCPUs (AMD EPYC), summing to 2.0 min.", "r²SCAN relaxation, 2 runs (10 atoms, 5 steps): 16 s (196 k-points) and 20 s (384 k-points) on 16 vCPUs (AMD EPYC).", "r²SCAN single point with band energies (10 atoms, 196 k-points, bands at 121 k-points): 11 s on 16 vCPUs (AMD EPYC).", "r²SCAN single point with density of states (10 atoms, 147 k-points, 1,176-point k-mesh for the density of states): 15 s on 16 vCPUs (AMD EPYC).", "r²SCAN+SOC single point with density of states (10 atoms, 147 k-points, 1,176-point k-mesh for the density of states): 40 s on 16 vCPUs (AMD EPYC).", "Together these used 36 vCPU-minutes."]}}